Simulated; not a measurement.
{"series": "The residual resistivity of Mo (bcc) with Ir on sites of Mo", "what_changes": "their number", "about": "These values are gathered from the members' own records, and the series may have further members that aren't given here. A pair of members is compared in the methods that have both. The methods disagree on it if two put it in opposite orders, each by more than any stated margin, and it's otherwise too close to tell if one is within that margin. Signs are counted likewise. A percentage is null where the mean size is within the margin. Agreement between methods doesn't show that they're right.", "quantities": [{"quantity": "the residual resistivity, in µΩ·cm", "methods_and_checks": ["The Kubo–Greenwood formula on plane-wave DFT in VASP, with our own extrapolation from an added scattering rate η to none, in three random supercells of about 200 sites, with their atoms at rest after relaxations by a learned potential and then PBEsol. The cells' scatter leaves a value unsure by several per cent or more, in all the methods alike, so close members' order is unsure. We didn't calculate whether a crystal would hold so much disorder. We compared about 680 of our results with about 3 defects for each 100 sites, in PBEsol, with the dilute limit by another method and program, which they needn't match exactly. In hosts with ample carriers, about 530 defects with no spin gave a median of 0.99 times that limit, with four fifths between 0.78 and 1.22 times, and all between 0.3 and 2.5. Another 70 weak scatterers, whose limit is under 5 µΩ·cm, gave 0.8 to 2.3 times, and 34 that were run with spin 0.2 to 1.9. In semimetals and other hosts with few carriers, 46 gave 0.1 to 3.3 times. That leaves out the cases that we call unresolved and ten whose guests lay in another place, and no larger amount was compared. The functionals share these errors, so their spread is no bound on them. This method narrowly passed its lab check on crystals. r²SCAN (or PBEsol, for three with moments) was off by a factor of 1.32 on average, where our limit for passing is 1.35, against the measured residual resistivities of 21 crystals with 2 to 26% of vacancies or solutes. It gave 0.6 to 1.3 times the measured value, but 3.5 times for one nitride whose perfect crystal is unstable. It put in the right order all ten pairs that differ only in amount, and whose measured values differ by over 20%. None had interstitials or exchanged atoms, and none was of NiAl, TiN, Ru, Mo, Rh or Ir."], "members": [{"member": "3.0 for each 100 of all its sites", "r²SCAN": 12.4, "PBEsol": 12.2, "LDA": 12.3}, {"member": "12.0 for each 100 of all its sites", "r²SCAN": 40.2, "PBEsol": 39.6, "LDA": 39.2}], "agreement": {"margin": 2.0, "all methods": {"on_each_member's_sign": {"agree": 2, "disagree": 0}, "on_each_pair's_order": {"agree": 1, "disagree": 0}}, "PBEsol against r²SCAN": {"on_each_member's_sign": {"agree": 2, "disagree": 0}, "on_each_pair's_order": {"agree": 1, "disagree": 0}, "mean_difference": -0.4, "mean_absolute_difference_as_percent_of_the_mean_size": 1.5, "mean_absolute_difference_in_changes_between_members_as_percent_of_their_mean_size": 1.4}, "LDA against r²SCAN": {"on_each_member's_sign": {"agree": 2, "disagree": 0}, "on_each_pair's_order": {"agree": 1, "disagree": 0}, "mean_difference": -0.55, "mean_absolute_difference_as_percent_of_the_mean_size": 2.1, "mean_absolute_difference_in_changes_between_members_as_percent_of_their_mean_size": 3.2}}}]}